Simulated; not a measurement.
{"formula": "C6H24N4O8", "space_group": "P-1", "property": "Bader charges", "method": {"name": "r²SCAN+rVV10, with Bader's analysis of the density", "program": "our DFT code", "known_error": "In our tests on over 100 crystals, our DFT code's and VASP's mean charges of an element differed by 0.01 e in the median, and by about 0.3 e at most, in perchlorates, where our DFT code's match a calculation with all the electrons."}, "notes": ["Sites are numbered by element in the order of the structure's list, and are given only where an element's atoms differ by 0.05 e or more.", "A Bader charge is not an oxidation state: in a salt it's usually smaller, and in an alloy it also counts how the atoms share the space.", "Our own script averages the atoms' charges, and gives any maximum of the density on a bond between two like atoms of a non-metal or metalloid to those atoms.", "The remaining notes are on the crystal's structure and ground state.", "In a crystal of molecules, the gap in r²SCAN+rVV10 was typically 35 to 45% narrower than by G₀W₀ in our tests."], "values": {"mean_charges_e": {"C": 0.57, "H": 0.4, "O": -1.24, "N": -0.78}, "charges_of_unlike_sites_e": {"C1": 0.66, "C2": 0.53, "C3": 0.53, "H1": 0.44, "H2": 0.03, "H3": 0.64, "H4": 0.62, "H5": 0.04, "H6": 0.03, "H7": 0.64, "H8": 0.63, "H9": 0.45, "H10": 0.04, "H11": 0.64, "H12": 0.63, "O1": -1.2, "O2": -1.28, "O3": -1.28, "O4": -1.2}, "mean_basin_volumes_Å3": {"C": 6.3, "H": 3.5, "O": 17.5, "N": 10.6}}, "structure": {"cell": {"a": 6.152, "b": 6.864, "c": 8.167, "alpha": 71.64, "beta": 74.62, "gamma": 84.75}, "sites": [["C", "2i", 0.0311, 0.4756, 0.1711], ["C", "2i", 0.1803, 0.6319, 0.694], ["C", "2i", 0.1931, 0.5191, 0.2676], ["H", "2i", 0.0996, 0.7644, -0.0082], ["H", "2i", 0.1013, 0.6071, 0.356], ["H", "2i", 0.155, 0.9268, 0.6466], ["H", "2i", 0.1742, 0.1399, 0.8294], ["H", "2i", 0.2485, 0.3726, 0.3484], ["H", "2i", 0.2543, 0.5358, 0.6084], ["H", "2i", 0.2417, 0.9266, 0.3639], ["H", "2i", 0.2408, 0.1023, 0.1811], ["H", "2i", 0.308, 0.3984, -0.0035], ["H", "2i", 0.3064, 0.6441, 0.7629], ["H", "2i", 0.3662, 0.7703, 0.1588], ["H", "2i", 0.3992, 0.0179, 0.7773], ["O", "2i", 0.1287, 0.8283, 0.5878], ["O", "2i", 0.2362, 0.0214, 0.7865], ["O", "2i", 0.3179, 0.9727, 0.2359], ["O", "2i", 0.3818, 0.6313, 0.1449], ["N", "2i", 0.0381, 0.3258, 0.9369], ["N", "2i", 0.1505, 0.3426, 0.0651]], "relaxed_in": "r²SCAN+rVV10", "starting_structure": "a measured one from the Crystallography Open Database"}, "ground_state": {"method": "r²SCAN+rVV10", "program": "our DFT code", "energy_above_hull_meV_per_atom": 176, "magnetic_order": "none"}, "notes_on_the_results": {"notes": ["The basins leave out 3% of the cell, where the density is under 0.001 electrons per bohr³.", "The remaining notes are on the crystal's structure and ground state.", "Its volume ends 7% smaller than in the measured structure from which it began. The calculation leaves out thermal and zero-point expansion."]}, "run_times": {"this_property": ["Our DFT code, r²SCAN+rVV10 single point with Bader charges (42 atoms, 144 k-points): 16 s on 16 vCPUs (AMD EPYC)."]}}